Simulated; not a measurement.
{"formula": "Cs3Cr2SnCl9", "space_group": "C2", "property": "effective masses", "method": {"name": "r²SCAN+U+rVV10 without spin–orbit coupling or phonons, as the bare bands' conductivity masses, averaged over each edge's carriers at 300 K", "program": "The DFT code and BoltzTraP2 26.3.1", "known_error": "We have no test on magnets, whose masses depend strongly on the functional and the U."}, "notes": ["A carrier's mass is the harmonic mean over directions.", "The distance to the next band is the least at one k-point, among the states within 0.1 eV of the edge.", "A density-of-states mass is that of one band with both spins which would hold as many carriers.", "The moments are held in their order, which a real crystal may have lost at 300 K. Another order, even of nearly the same energy, can halve or double a heavy mass.", "These masses can depend strongly on the U, and with the same U two codes differed by a quarter in one of our tests. Real carriers in such a crystal may hop as small polarons, which are left out.", "Coordinates of k are in the reciprocal axes of the conventional cell.", "The remaining notes are on the crystal's structure and ground state.", "In our tests on five chlorides and bromides, the gap in r²SCAN with a U was up to 1.5 eV too narrow.", "r²SCAN+U+rVV10 can choose the wrong magnetic order, or give one to a crystal that really has none.", "With a U, an order of the d orbitals can distort a crystal far more than it really does."], "caution": "Some of these results are doubtful; see the notes after them.", "structure": {"cell": {"a": 12.617, "b": 7.442, "c": 9.093, "beta": 92.01}, "sites": [["Cs", "2a", 0, 0, 0], ["Cs", "4c", 0.1671, 0.4988, 0.6693], ["Cr", "4c", 0.165, 0.5001, 0.153], ["Sn", "2b", 0, 0.0014, 0.5], ["Cl", "2a", 0, 0.5047, 0], ["Cl", "4c", 0.0818, 0.7538, 0.3355], ["Cl", "4c", 0.0904, 0.2756, 0.3046], ["Cl", "4c", 0.179, 0.0009, 0.6848], ["Cl", "4c", 0.2417, 0.7308, 0.008]], "relaxed_in": "r²SCAN+U+rVV10 (U = 1 eV on Cr)", "starting_structure": "a calculated one from the Alexandria database"}, "values": {"electron_mass_mₑ": 0.77, "electron_masses_by_direction_mₑ": {"at 6° from [101]": 0.32, "at 12° from [10−1]": 1.8, "along b": 5.9}, "electron_density_of_states_mass_mₑ": 1.3, "effective_density_of_conduction_states_at_300_K_per_cm3": 3.5e+19, "conduction_bottom_at": "zone-boundary point k = (1, 0, −0.5)", "distance_to_the_next_conduction_band_of_its_spin_eV": 0.97, "distance_to_the_conduction_bottom_of_the_other_spin_eV": 1.93, "hole_mass_mₑ": 0.96, "hole_masses_by_direction_mₑ": {"along b": 0.7, "at 7° from c": 0.86, "at 7° from the normal to the bc plane": 1.9}, "hole_density_of_states_mass_mₑ": 0.6, "effective_density_of_valence_states_at_300_K_per_cm3": 1.2e+19, "valence_top_at": "zone-boundary point k = (1, 0, −0.5)", "distance_to_the_next_valence_band_of_its_spin_eV": 0.5, "distance_to_the_valence_top_of_the_other_spin_eV": 1.37}, "ground_state": {"method": "r²SCAN+U+rVV10", "program": "dft", "energy_above_hull_meV_per_atom": 21, "magnetic_order": "ferromagnetic", "kind_of_order_is_decided_in_this_method": false}, "notes_on_the_results": {"notes": ["The gap of these bands, 0.72 eV, is well under HSE06's, 2.12, but HSE06 can overstate the gaps of such compounds, so either may be the nearer.", "The remaining notes are on the crystal's structure and ground state.", "The crystal's relaxation began in space group P-3m1 with 15 atoms in the primitive cell, and didn't keep that symmetry.", "The magnetic order is undecided, since the lowest states are too close to rank with confidence."]}, "run_times": {"this_property": ["r²SCAN+U+rVV10 single point with band energies, 6 runs (15 atoms, 84 k-points, spin-polarised): from 28 s (bands at 1 k-point) to 3.2 min (bands at 320 k-points) on 16 vCPUs (Intel Xeon), summing to 11 min.", "BoltzTraP2, band interpolation and Boltzmann transport (15 atoms, 3 bands, 538 irreducible k-points): 4 s on 4 vCPUs (Intel Xeon).", "Together these used 2.9 vCPU-hours."]}}